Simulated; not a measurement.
{"material": "amorphous Mg₁O₀.₆₁N₀.₂₆ on Si₃Ge", "family": "amorphous insulators on silicon, germanium and other cubic channels", "design": {"channel": "Si3Ge", "host": "Mg", "guest": null, "share": 0.4, "nitrogen": 0.3}, "what": "one periodic stack of amorphous Mg₁O₀.₆₁N₀.₂₆ and Si₃Ge(001), with two interfaces", "formula": "Mg85Ge24N26O62Si64", "method": "A stack is periodic, with two abrupt interfaces on Si₃Ge(001), and has no native oxide, interlayer, hydrogen or fixed charge. The insulator has just enough extra anions to take the electrons of the faces' cut bonds. The channel is an unstrained, ordered cell of eight atoms, and not a random alloy. The insulator was melted and quenched between the faces by the learned potential PET-MAD, with every mass set to 25 u, under restraints that keep the channel whole, its back bonds free of anions, the anions apart and the film unpolarised. Then r²SCAN relaxed it for up to about eight steps at one k-point, with the channel's inner planes held, and lined up the two sides by the potentials at their atoms. The insulator's edges are medians over 6 cells of the glass alone, which PET-MAD quenched and r²SCAN relaxed. They are from PBE0 with 1/ε∞ of exact exchange, in one snapshot of PET-MAD's zero-point and 300 K vibrations. The channel's edges are HSE06's at r²SCAN's lattice, with the valence edge raised as spin–orbit coupling raises r²SCAN's. The code is our DFT code, but for the channel's lattice and spin–orbit shift and the glass's ε∞, which are VASP's.", "check_against_measurements": {"summary": "This method failed its check, against internal photoemission from one group on 12 channels and photoemission from seven groups on silicon. Between channels, a change in the insulator's conduction edge over the channel's valence edge was 0.68 eV off (root mean square), where 0.5 was allowed and predicting no change gives 0.70. A change of insulator was 0.69 eV off for electrons, against 0.64, and 0.87 for holes, against 0.92. Without silica, both were about twice as far off as predicting no change. Against internal photoemission, the conduction edges of insulators other than silica lay 0.5 eV too low on silicon, on average, and 0.5 eV too high on germanium. Barriers for holes were 0.7 eV too high on average, and Al₂O₃'s and HfO₂'s on silicon 0.9 to 2.3 eV too high. Nine of the alloy channels weren't compared, SiGe among them. The channel's gap, which the barrier for electrons subtracts, is unchecked, as are the density, the permittivity and the bonds.", "properties": {}}, "caveats": ["The potential feels no long-range field, and it sets where the ions near the interface end up, and so the interface's dipole. Melting eight pairs again in r²SCAN moved their mean barriers by up to 0.7 eV, and the standard errors leave that out.", "A stack has a gap if r²SCAN gives it over 0.3 eV at its one k-point. The others are averaged in, and the mean is unsound if they are the majority.", "By our own rule, a cell is partly crystallised if its cations' strongest Bragg peak is over half a perfect crystal's. Glassy ones have 0.15 to 0.4 of it, and some lie between.", "The hybrid's gaps of these glasses can miss those of real films by about 2 eV either way. Silica's is 9.9 eV against a measured 8.9 (Afanas'ev and Stesmans, 2000)."], "against_photoemission": "This very pair wasn't compared. In the check's MgO on Si, the insulator's conduction edge over the channel's valence edge is 0.80 eV below one group's measured value, and the barrier for holes is 0.31 eV above what follows from that group's gap of the insulator. Nitrogen moves the valence edge, and this design may miss by another amount.", "this_stack": {"electron_barrier_ev": 0.829, "hole_barrier_ev": 1.51, "r2scan_gap_at_one_k_point_ev": 0.323}, "mean_of_all_stacks": {"electron_barrier_ev": 0.567, "hole_barrier_ev": 1.772, "percent_with_a_gap": 60.0}, "partly_crystallised": false, "strongest_bragg_peak_of_the_cations": 0.347, "mean_atom_of_the_channel_faces": {"bonds_to_insulator_anions": 1.875, "bonds_to_insulator_cations": 0.25, "bonds_along_the_face": 0.0, "share_with_under_four_bonds": 0.125}, "largest_force_left_ev_angstrom": 0.087, "quench_ps": 14.1, "structure_from_learned_potential": {"lattice_angstrom": [[10.99, 0.0, 0.0], [0.0, 10.99, 0.0], [0.0, 0.0, 33.239]], "sites_fractional": [["Si", 0.0058, 0.0313, 0.4184], ["Si", 0.2308, 0.2194, 0.4204], ["Si", 0.0258, 0.5284, 0.4212], ["Si", 0.2151, 0.7298, 0.4058], ["Si", 0.5098, 0.0084, 0.4103], ["Si", 0.7263, 0.2103, 0.4185], ["Si", 0.5033, 0.537, 0.4183], ["Si", 0.716, 0.7307, 0.42], ["Ge", 0.1279, 0.3769, 0.3786], ["Si", 0.3695, 0.1262, 0.373], ["Ge", 0.1137, 0.8891, 0.3736], ["Si", 0.3714, 0.6298, 0.3709], ["Ge", 0.6151, 0.3722, 0.3806], ["Si", 0.8688, 0.1257, 0.3719], ["Ge", 0.6242, 0.8673, 0.3719], ["Si", 0.8691, 0.6233, 0.379], ["Si", 0.9998, 0.2533, 0.3331], ["Ge", 0.2512, 0.0001, 0.33], ["Si", 0.9913, 0.7466, 0.3332], ["Ge", 0.2475, 0.4965, 0.3314], ["Si", 0.4963, 0.2529, 0.3328], ["Ge", 0.7501, 0.9972, 0.3301], ["Si", 0.4973, 0.7499, 0.3298], ["Ge", 0.7489, 0.4949, 0.3346], ["Si", 0.1236, 0.1264, 0.2893], ["Si", 0.3764, 0.3736, 0.2893], ["Si", 0.1236, 0.6264, 0.2893], ["Si", 0.3764, 0.8736, 0.2893], ["Si", 0.6236, 0.1264, 0.2893], ["Si", 0.8764, 0.3736, 0.2893], ["Si", 0.6236, 0.6264, 0.2893], ["Si", 0.8764, 0.8736, 0.2893], ["Si", 0.9986, 0.0014, 0.2489], ["Si", 0.2514, 0.2486, 0.2489], ["Si", 0.9986, 0.5014, 0.2489], ["Si", 0.2514, 0.7486, 0.2489], ["Si", 0.4986, 0.0014, 0.2489], ["Si", 0.7514, 0.2486, 0.2489], ["Si", 0.4986, 0.5014, 0.2489], ["Si", 0.7514, 0.7486, 0.2489], ["Ge", 0.1236, 0.3736, 0.2076], ["Si", 0.3764, 0.1264, 0.2076], ["Ge", 0.1236, 0.8736, 0.2076], ["Si", 0.3764, 0.6264, 0.2076], ["Ge", 0.6236, 0.3736, 0.2076], ["Si", 0.8764, 0.1264, 0.2076], ["Ge", 0.6236, 0.8736, 0.2076], ["Si", 0.8764, 0.6264, 0.2076], ["Si", 0.9986, 0.2486, 0.1653], ["Ge", 0.2514, 0.0014, 0.1653], ["Si", 0.9986, 0.7486, 0.1653], ["Ge", 0.2514, 0.5014, 0.1653], ["Si", 0.4986, 0.2486, 0.1653], ["Ge", 0.7514, 0.0014, 0.1653], ["Si", 0.4986, 0.7486, 0.1653], ["Ge", 0.7514, 0.5014, 0.1653], ["Si", 0.1236, 0.1264, 0.124], ["Si", 0.3764, 0.3736, 0.124], ["Si", 0.1236, 0.6264, 0.124], ["Si", 0.3764, 0.8736, 0.124], ["Si", 0.6236, 0.1264, 0.124], ["Si", 0.8764, 0.3736, 0.124], ["Si", 0.6236, 0.6264, 0.124], ["Si", 0.8764, 0.8736, 0.124], ["Si", 0.0031, 0.0009, 0.0815], ["Si", 0.2573, 0.2428, 0.0853], ["Si", 0.0036, 0.5004, 0.085], ["Si", 0.2464, 0.7528, 0.082], ["Si", 0.5012, 0.0016, 0.0818], ["Si", 0.7559, 0.2412, 0.0839], ["Si", 0.5006, 0.5071, 0.081], ["Si", 0.7494, 0.7479, 0.083], ["Ge", 0.1335, 0.3702, 0.047], ["Si", 0.3771, 0.1284, 0.0405], ["Ge", 0.1302, 0.881, 0.0373], ["Si", 0.3778, 0.6456, 0.0384], ["Ge", 0.6374, 0.371, 0.0441], ["Si", 0.877, 0.1221, 0.0392], ["Ge", 0.6215, 0.8696, 0.0399], ["Si", 0.8856, 0.6285, 0.0448], ["Si", 0.999, 0.2638, 0.0036], ["Ge", 0.2732, 0.0002, 0.9901], ["Si", 0.9826, 0.762, 0.9985], ["Ge", 0.2713, 0.4833, 0.0018], ["Si", 0.4932, 0.2755, 0.0022], ["Ge", 0.7733, 0.9669, 0.9952], ["Si", 0.484, 0.7811, 0.989], ["Ge", 0.7874, 0.4785, 0.0017], ["Mg", 0.787, 0.2286, 0.6833], ["O", 0.6273, 0.2812, 0.6607], ["Mg", 0.2527, 0.0369, 0.5663], ["Mg", 0.5692, 0.4395, 0.8314], ["O", 0.5901, 0.241, 0.8313], ["Mg", 0.0571, 0.9537, 0.7322], ["N", 0.2452, 0.5548, 0.6179], ["Mg", 0.2197, 0.6662, 0.9418], ["O", 0.2359, 0.9573, 0.7314], ["Mg", 0.7175, 0.2086, 0.5158], ["O", 0.313, 0.7357, 0.5016], ["O", 0.7454, 0.0336, 0.5243], ["Mg", 0.9396, 0.3092, 0.562], ["Mg", 0.7945, 0.0889, 0.9027], ["O", 0.5442, 0.2659, 0.5175], ["O", 0.7576, 0.0007, 0.8483], ["O", 0.0174, 0.7217, 0.5188], ["Mg", 0.9376, 0.4433, 0.8011], ["Mg", 0.5482, 0.2678, 0.8943], ["Mg", 0.8806, 0.6649, 0.844], ["N", 0.8614, 0.8371, 0.976], ["Mg", 0.3198, 0.6024, 0.8008], ["Mg", 0.9554, 0.7813, 0.9159], ["Mg", 0.398, 0.822, 0.5495], ["O", 0.6827, 0.557, 0.5389], ["N", 0.7357, 0.5186, 0.9533], ["O", 0.9847, 0.4638, 0.4639], ["Mg", 0.4897, 0.6504, 0.8758], ["Mg", 0.9887, 0.2339, 0.8779], ["N", 0.5889, 0.6511, 0.439], ["O", 0.5519, 0.7783, 0.522], ["Mg", 0.7992, 0.9526, 0.6826], ["N", 0.5121, 0.3038, 0.746], ["Mg", 0.0799, 0.9092, 0.6146], ["O", 0.0778, 0.1981, 0.9694], ["Mg", 0.547, 0.509, 0.9477], ["O", 0.0274, 0.232, 0.5186], ["Mg", 0.2251, 0.5818, 0.6783], ["Mg", 0.2742, 0.5744, 0.4782], ["Mg", 0.0606, 0.574, 0.615], ["Mg", 0.1683, 0.8195, 0.5236], ["Mg", 0.6668, 0.6403, 0.7875], ["N", 0.2989, 0.2193, 0.4657], ["Mg", 0.0649, 0.7833, 0.7973], ["O", 0.043, 0.5746, 0.6792], ["Mg", 0.2874, 0.9686, 0.6769], ["O", 0.9786, 0.929, 0.6784], ["Mg", 0.3209, 0.9889, 0.7811], ["O", 0.4222, 0.998, 0.5376], ["N", 0.7582, 0.3076, 0.5698], ["Mg", 0.2039, 0.2951, 0.9429], ["N", 0.3037, 0.3223, 0.6784], ["Mg", 0.0176, 0.0488, 0.515], ["O", 0.5698, 0.749, 0.7484], ["Mg", 0.5969, 0.404, 0.5491], ["O", 0.2663, 0.5706, 0.7386], ["O", 0.4675, 0.0112, 0.6795], ["O", 0.7982, 0.2668, 0.8895], ["O", 0.4864, 0.0958, 0.8905], ["O", 0.0126, 0.4129, 0.7437], ["Mg", 0.0374, 0.7558, 0.6789], ["O", 0.7413, 0.513, 0.7068], ["Mg", 0.2197, 0.8165, 0.8585], ["O", 0.7116, 0.5821, 0.6218], ["Mg", 0.2995, 0.4511, 0.5685], ["O", 0.1849, 0.995, 0.5131], ["N", 0.7785, 0.7876, 0.4623], ["Mg", 0.5749, 0.0473, 0.8407], ["Mg", 0.9189, 0.7987, 0.5611], ["Mg", 0.0802, 0.5784, 0.7474], ["Mg", 0.807, 0.0117, 0.5828], ["N", 0.509, 0.4522, 0.8908], ["O", 0.7705, 0.7679, 0.8099], ["O", 0.5005, 0.6074, 0.8154], ["O", 0.4919, 0.5366, 0.6804], ["Mg", 0.9151, 0.4609, 0.6949], ["Mg", 0.0039, 0.1104, 0.6658], ["O", 0.4771, 0.4763, 0.5851], ["O", 0.4187, 0.4831, 0.4557], ["O", 0.2551, 0.9563, 0.8926], ["Mg", 0.9627, 0.7809, 0.4646], ["O", 0.7053, 0.021, 0.9491], ["O", 0.9574, 0.2933, 0.6729], ["N", 0.2681, 0.1505, 0.8087], ["O", 0.6224, 0.0953, 0.4293], ["Mg", 0.394, 0.4577, 0.6379], ["Mg", 0.6856, 0.2001, 0.6128], ["O", 0.5991, 0.0568, 0.5935], ["N", 0.4129, 0.911, 0.9712], ["Mg", 0.1297, 0.063, 0.9209], ["N", 0.9646, 0.9679, 0.4614], ["Mg", 0.0192, 0.5111, 0.9451], ["Mg", 0.2497, 0.7767, 0.7363], ["Mg", 0.1856, 0.3046, 0.8334], ["Mg", 0.6798, 0.397, 0.7496], ["Mg", 0.7241, 0.7054, 0.9471], ["Mg", 0.1285, 0.3035, 0.7064], ["Mg", 0.6119, 0.6676, 0.6977], ["O", 0.9868, 0.9604, 0.7904], ["O", 0.9784, 0.9708, 0.5692], ["Mg", 0.4767, 0.8054, 0.8021], ["N", 0.5363, 0.6997, 0.9504], ["Mg", 0.7974, 0.4453, 0.9003], ["N", 0.7951, 0.2328, 0.4617], ["Mg", 0.0939, 0.1184, 0.7909], ["Mg", 0.7738, 0.2777, 0.8295], ["O", 0.2363, 0.4764, 0.8364], ["O", 0.9726, 0.4854, 0.571], ["Mg", 0.4619, 0.7791, 0.4702], ["N", 0.9769, 0.2586, 0.816], ["Mg", 0.4498, 0.3148, 0.4719], ["Mg", 0.3038, 0.7316, 0.6187], ["N", 0.0331, 0.7843, 0.86], ["O", 0.0154, 0.6014, 0.8039], ["O", 0.2071, 0.4636, 0.5183], ["Mg", 0.6435, 0.4597, 0.6588], ["Mg", 0.7844, 0.7409, 0.628], ["O", 0.9674, 0.0558, 0.8973], ["Mg", 0.5652, 0.9213, 0.728], ["O", 0.7934, 0.7268, 0.8943], ["O", 0.6801, 0.8234, 0.669], ["Mg", 0.7993, 0.9263, 0.7847], ["N", 0.2805, 0.7935, 0.7987], ["O", 0.928, 0.3848, 0.984], ["Mg", 0.9385, 0.2509, 0.7545], ["Mg", 0.9654, 0.2836, 0.4653], ["N", 0.2951, 0.2308, 0.5708], ["Mg", 0.0405, 0.5383, 0.5179], ["Mg", 0.3999, 0.853, 0.9084], ["Mg", 0.7811, 0.979, 0.4697], ["Mg", 0.5759, 0.6426, 0.5809], ["Mg", 0.6137, 0.931, 0.5458], ["O", 0.9652, 0.5057, 0.8877], ["N", 0.7463, 0.4671, 0.8088], ["O", 0.0896, 0.1579, 0.4286], ["O", 0.5264, 0.8311, 0.8625], ["Mg", 0.9549, 0.9536, 0.8499], ["O", 0.233, 0.7774, 0.6722], ["O", 0.7724, 0.2481, 0.7416], ["O", 0.0646, 0.7605, 0.7383], ["Mg", 0.3099, 0.1081, 0.8682], ["N", 0.1801, 0.2289, 0.8901], ["Mg", 0.2502, 0.2232, 0.6289], ["O", 0.7516, 0.8374, 0.5803], ["Mg", 0.5292, 0.0515, 0.946], ["O", 0.2289, 0.8537, 0.581], ["O", 0.9737, 0.7434, 0.6184], ["N", 0.3068, 0.6797, 0.8907], ["O", 0.4183, 0.4016, 0.9892], ["N", 0.5113, 0.0117, 0.7832], ["Mg", 0.3984, 0.4354, 0.7222], ["O", 0.1691, 0.0608, 0.6381], ["O", 0.7334, 0.9965, 0.735], ["Mg", 0.2039, 0.2748, 0.5174], ["Mg", 0.3206, 0.4837, 0.8902], ["Mg", 0.4347, 0.2082, 0.791], ["Mg", 0.796, 0.4943, 0.5782], ["O", 0.0558, 0.1424, 0.7294], ["Mg", 0.3343, 0.0391, 0.4855], ["Mg", 0.4715, 0.2147, 0.6903], ["N", 0.0502, 0.6889, 0.9604], ["O", 0.5389, 0.2233, 0.9597], ["N", 0.1264, 0.6432, 0.4369], ["Mg", 0.4679, 0.1577, 0.5583], ["N", 0.2111, 0.4767, 0.9503], ["Mg", 0.5536, 0.921, 0.6335], ["Mg", 0.7015, 0.8329, 0.8606], ["O", 0.8162, 0.0929, 0.6435], ["Mg", 0.6752, 0.6747, 0.4974], ["Mg", 0.6378, 0.1411, 0.7571], ["O", 0.4719, 0.7817, 0.6036], ["Mg", 0.1051, 0.5893, 0.857], ["O", 0.4406, 0.9443, 0.4483]]}, "structure_after_r2scan": {"lattice_angstrom": [[10.99, 0.0, 0.0], [0.0, 10.99, 0.0], [0.0, 0.0, 33.239]], "sites_fractional": [["Si", 0.0029, 0.0329, 0.4174], ["Si", 0.228, 0.2204, 0.4188], ["Si", 0.0207, 0.5272, 0.4197], ["Si", 0.2066, 0.7255, 0.4008], ["Si", 0.5057, 0.0109, 0.4081], ["Si", 0.7228, 0.2107, 0.417], ["Si", 0.5018, 0.5376, 0.4175], ["Si", 0.7146, 0.7329, 0.4186], ["Ge", 0.1252, 0.3775, 0.378], ["Si", 0.3656, 0.1284, 0.3718], ["Ge", 0.1118, 0.894, 0.3727], ["Si", 0.3726, 0.6301, 0.3698], ["Ge", 0.6125, 0.3746, 0.3806], ["Si", 0.8659, 0.1273, 0.3712], ["Ge", 0.6227, 0.8698, 0.3712], ["Si", 0.8657, 0.6243, 0.3783], ["Si", 0.9988, 0.252, 0.3323], ["Ge", 0.2514, 0.0001, 0.3289], ["Si", 0.9909, 0.7455, 0.333], ["Ge", 0.2459, 0.4965, 0.3306], ["Si", 0.496, 0.2531, 0.3323], ["Ge", 0.75, 0.9979, 0.3293], ["Si", 0.498, 0.7507, 0.329], ["Ge", 0.7478, 0.4951, 0.3338], ["Si", 0.1236, 0.1264, 0.2893], ["Si", 0.3764, 0.3736, 0.2893], ["Si", 0.1236, 0.6264, 0.2893], ["Si", 0.3764, 0.8736, 0.2893], ["Si", 0.6236, 0.1264, 0.2893], ["Si", 0.8764, 0.3736, 0.2893], ["Si", 0.6236, 0.6264, 0.2893], ["Si", 0.8764, 0.8736, 0.2893], ["Si", 0.9986, 0.0014, 0.2489], ["Si", 0.2514, 0.2486, 0.2489], ["Si", 0.9986, 0.5014, 0.2489], ["Si", 0.2514, 0.7486, 0.2489], ["Si", 0.4986, 0.0014, 0.2489], ["Si", 0.7514, 0.2486, 0.2489], ["Si", 0.4986, 0.5014, 0.2489], ["Si", 0.7514, 0.7486, 0.2489], ["Ge", 0.1236, 0.3736, 0.2076], ["Si", 0.3764, 0.1264, 0.2076], ["Ge", 0.1236, 0.8736, 0.2076], ["Si", 0.3764, 0.6264, 0.2076], ["Ge", 0.6236, 0.3736, 0.2076], ["Si", 0.8764, 0.1264, 0.2076], ["Ge", 0.6236, 0.8736, 0.2076], ["Si", 0.8764, 0.6264, 0.2076], ["Si", 0.9986, 0.2486, 0.1653], ["Ge", 0.2514, 0.0014, 0.1653], ["Si", 0.9986, 0.7486, 0.1653], ["Ge", 0.2514, 0.5014, 0.1653], ["Si", 0.4986, 0.2486, 0.1653], ["Ge", 0.7514, 0.0014, 0.1653], ["Si", 0.4986, 0.7486, 0.1653], ["Ge", 0.7514, 0.5014, 0.1653], ["Si", 0.1236, 0.1264, 0.124], ["Si", 0.3764, 0.3736, 0.124], ["Si", 0.1236, 0.6264, 0.124], ["Si", 0.3764, 0.8736, 0.124], ["Si", 0.6236, 0.1264, 0.124], ["Si", 0.8764, 0.3736, 0.124], ["Si", 0.6236, 0.6264, 0.124], ["Si", 0.8764, 0.8736, 0.124], ["Si", 0.0024, 0.0003, 0.0815], ["Si", 0.2548, 0.2453, 0.086], ["Si", 0.0043, 0.4995, 0.0847], ["Si", 0.2495, 0.7492, 0.0822], ["Si", 0.5041, 0.9979, 0.0818], ["Si", 0.7576, 0.2391, 0.0835], ["Si", 0.5015, 0.5063, 0.0811], ["Si", 0.7502, 0.7463, 0.0826], ["Ge", 0.1326, 0.3694, 0.0459], ["Si", 0.385, 0.1396, 0.0426], ["Ge", 0.1181, 0.8671, 0.0376], ["Si", 0.3795, 0.6425, 0.0379], ["Ge", 0.6384, 0.3707, 0.0444], ["Si", 0.8778, 0.1186, 0.038], ["Ge", 0.6228, 0.8671, 0.0382], ["Si", 0.884, 0.6236, 0.0438], ["Si", 0.0047, 0.2553, 0.003], ["Ge", 0.2922, 0.9784, 0.0065], ["Si", 0.9725, 0.7513, 0.9952], ["Ge", 0.2712, 0.4833, 0.0017], ["Si", 0.4972, 0.2802, 0.0013], ["Ge", 0.7729, 0.9653, 0.9933], ["Si", 0.4837, 0.7761, 0.9891], ["Ge", 0.7873, 0.4725, 0.0006], ["Mg", 0.7799, 0.2319, 0.6816], ["O", 0.6205, 0.2841, 0.6585], ["Mg", 0.2506, 0.0372, 0.5647], ["Mg", 0.5583, 0.4443, 0.83], ["O", 0.5813, 0.2417, 0.8274], ["Mg", 0.0499, 0.9581, 0.732], ["N", 0.2398, 0.5581, 0.616], ["Mg", 0.212, 0.6639, 0.9425], ["O", 0.2291, 0.959, 0.7309], ["Mg", 0.7159, 0.2083, 0.5149], ["O", 0.3101, 0.7392, 0.4979], ["O", 0.7432, 0.0337, 0.5234], ["Mg", 0.9383, 0.3072, 0.563], ["Mg", 0.7836, 0.0996, 0.9011], ["O", 0.5417, 0.2656, 0.5157], ["O", 0.7498, 0.0016, 0.848], ["O", 0.0161, 0.7218, 0.5172], ["Mg", 0.9237, 0.448, 0.7985], ["Mg", 0.5599, 0.273, 0.8933], ["Mg", 0.8688, 0.6772, 0.8382], ["N", 0.8577, 0.8343, 0.9727], ["Mg", 0.3106, 0.6085, 0.8008], ["Mg", 0.9438, 0.774, 0.914], ["Mg", 0.3951, 0.8222, 0.548], ["O", 0.6802, 0.5553, 0.5371], ["N", 0.7301, 0.5178, 0.9534], ["O", 0.9813, 0.4652, 0.4629], ["Mg", 0.4819, 0.6539, 0.8759], ["Mg", 0.9826, 0.266, 0.8772], ["N", 0.5885, 0.652, 0.4368], ["O", 0.55, 0.7772, 0.5209], ["Mg", 0.7913, 0.9544, 0.6823], ["N", 0.5036, 0.3049, 0.7439], ["Mg", 0.0776, 0.91, 0.6137], ["O", 0.0936, 0.1845, 0.9711], ["Mg", 0.5411, 0.5112, 0.9468], ["O", 0.0241, 0.234, 0.518], ["Mg", 0.2183, 0.5855, 0.6771], ["Mg", 0.2724, 0.575, 0.4768], ["Mg", 0.0553, 0.5772, 0.6141], ["Mg", 0.1662, 0.8216, 0.5218], ["Mg", 0.6513, 0.6445, 0.786], ["N", 0.2963, 0.2194, 0.4639], ["Mg", 0.0628, 0.7908, 0.797], ["O", 0.0361, 0.5785, 0.678], ["Mg", 0.2809, 0.9715, 0.6766], ["O", 0.9713, 0.9316, 0.6782], ["Mg", 0.3093, 0.9909, 0.7815], ["O", 0.42, 0.998, 0.5355], ["N", 0.7557, 0.3065, 0.5682], ["Mg", 0.21, 0.2963, 0.9437], ["N", 0.296, 0.3261, 0.6761], ["Mg", 0.0159, 0.0508, 0.5142], ["O", 0.555, 0.7517, 0.7465], ["Mg", 0.594, 0.4028, 0.5482], ["O", 0.2587, 0.5759, 0.7376], ["O", 0.4606, 0.0128, 0.6784], ["O", 0.7603, 0.2757, 0.8885], ["O", 0.483, 0.1016, 0.8903], ["O", 0.0028, 0.4175, 0.7422], ["Mg", 0.0318, 0.7598, 0.6787], ["O", 0.7338, 0.5164, 0.7051], ["Mg", 0.2072, 0.821, 0.8606], ["O", 0.7086, 0.582, 0.6199], ["Mg", 0.2951, 0.4533, 0.5673], ["O", 0.1826, 0.9971, 0.5114], ["N", 0.7759, 0.7911, 0.4609], ["Mg", 0.5658, 0.0506, 0.8398], ["Mg", 0.9187, 0.7996, 0.5603], ["Mg", 0.0725, 0.5824, 0.7467], ["Mg", 0.805, 0.0117, 0.582], ["N", 0.5042, 0.4563, 0.8896], ["O", 0.7524, 0.7748, 0.8079], ["O", 0.4899, 0.6138, 0.8151], ["O", 0.4847, 0.5399, 0.6788], ["Mg", 0.9072, 0.4647, 0.6933], ["Mg", 0.997, 0.1121, 0.6651], ["O", 0.4727, 0.4769, 0.5833], ["O", 0.4172, 0.4841, 0.4546], ["O", 0.2444, 0.9645, 0.896], ["Mg", 0.959, 0.783, 0.4638], ["O", 0.7029, 0.0191, 0.9474], ["O", 0.9505, 0.2965, 0.6708], ["N", 0.2587, 0.1539, 0.8084], ["O", 0.616, 0.1002, 0.4263], ["Mg", 0.3877, 0.4603, 0.6366], ["Mg", 0.6805, 0.2, 0.6115], ["O", 0.5944, 0.0558, 0.5923], ["N", 0.4084, 0.9124, 0.9733], ["Mg", 0.1146, 0.0782, 0.9173], ["N", 0.9658, 0.9684, 0.4605], ["Mg", 0.0177, 0.4971, 0.9448], ["Mg", 0.2433, 0.7789, 0.736], ["Mg", 0.1846, 0.3101, 0.8328], ["Mg", 0.6699, 0.401, 0.7479], ["Mg", 0.7189, 0.7038, 0.9465], ["Mg", 0.1201, 0.3072, 0.7048], ["Mg", 0.6034, 0.6722, 0.6963], ["O", 0.9779, 0.9663, 0.7901], ["O", 0.9768, 0.9719, 0.5679], ["Mg", 0.4661, 0.8115, 0.8027], ["N", 0.5319, 0.7042, 0.9479], ["Mg", 0.784, 0.4545, 0.8988], ["N", 0.795, 0.2235, 0.4601], ["Mg", 0.0816, 0.1255, 0.7916], ["Mg", 0.7617, 0.2847, 0.8279], ["O", 0.23, 0.4821, 0.8359], ["O", 0.9702, 0.4849, 0.5702], ["Mg", 0.4643, 0.7813, 0.469], ["N", 0.9626, 0.2658, 0.8149], ["Mg", 0.4471, 0.315, 0.4706], ["Mg", 0.3001, 0.7343, 0.6176], ["N", 0.0189, 0.7906, 0.8588], ["O", 0.0048, 0.6044, 0.8036], ["O", 0.2046, 0.4645, 0.5164], ["Mg", 0.6368, 0.4629, 0.6576], ["Mg", 0.7806, 0.7414, 0.6266], ["O", 0.956, 0.0812, 0.894], ["Mg", 0.5528, 0.9257, 0.7286], ["O", 0.7831, 0.7138, 0.8916], ["O", 0.6756, 0.8241, 0.6668], ["Mg", 0.7887, 0.9341, 0.7847], ["N", 0.2683, 0.7986, 0.7996], ["O", 0.9275, 0.3705, 0.9814], ["Mg", 0.9292, 0.2549, 0.7533], ["Mg", 0.9612, 0.2852, 0.4651], ["N", 0.2917, 0.2307, 0.5694], ["Mg", 0.0378, 0.5381, 0.5175], ["Mg", 0.3899, 0.8529, 0.9095], ["Mg", 0.7823, 0.9831, 0.4689], ["Mg", 0.5726, 0.6424, 0.5794], ["Mg", 0.6123, 0.9297, 0.5453], ["O", 0.9655, 0.4718, 0.888], ["N", 0.7337, 0.4726, 0.8061], ["O", 0.0877, 0.1586, 0.4265], ["O", 0.5164, 0.8365, 0.8629], ["Mg", 0.9436, 0.9645, 0.8499], ["O", 0.2256, 0.7813, 0.6705], ["O", 0.7638, 0.2522, 0.7396], ["O", 0.0583, 0.764, 0.7381], ["Mg", 0.3066, 0.115, 0.8691], ["N", 0.1776, 0.2399, 0.89], ["Mg", 0.243, 0.2251, 0.6274], ["O", 0.7509, 0.8365, 0.5782], ["Mg", 0.5278, 0.0535, 0.9454], ["O", 0.2263, 0.8545, 0.5789], ["O", 0.9714, 0.746, 0.617], ["N", 0.2986, 0.6851, 0.8916], ["O", 0.4186, 0.4024, 0.9877], ["N", 0.5002, 0.0132, 0.7828], ["Mg", 0.3907, 0.4379, 0.7209], ["O", 0.1632, 0.0627, 0.6371], ["O", 0.7224, 0.9999, 0.7342], ["Mg", 0.2012, 0.2753, 0.5163], ["Mg", 0.3146, 0.4858, 0.8902], ["Mg", 0.4264, 0.209, 0.7895], ["Mg", 0.7931, 0.4934, 0.5769], ["O", 0.0477, 0.1466, 0.7286], ["Mg", 0.3319, 0.0394, 0.4838], ["Mg", 0.4642, 0.2182, 0.6884], ["N", 0.0379, 0.6779, 0.957], ["O", 0.5407, 0.2241, 0.9592], ["N", 0.1242, 0.6415, 0.4333], ["Mg", 0.4655, 0.1573, 0.557], ["N", 0.2107, 0.4764, 0.9501], ["Mg", 0.548, 0.9224, 0.6329], ["Mg", 0.6913, 0.834, 0.8609], ["O", 0.8102, 0.0937, 0.6424], ["Mg", 0.6759, 0.6759, 0.4967], ["Mg", 0.6286, 0.147, 0.7566], ["O", 0.4688, 0.7825, 0.6019], ["Mg", 0.0919, 0.5836, 0.8565], ["O", 0.437, 0.9441, 0.4459]]}, "definitions": "The barrier for holes is the channel's valence edge less the insulator's, and that for electrons is the insulator's conduction edge less the channel's. By our own rule, the glass's valence edge passes over one filled level for every 20 anions, which in oxides usually puts it 0.2 to 0.7 eV under the highest, and with nitrogen can put it further. Its conduction edge passes over up to as many empty levels that are spread over fewer than ten atoms.", "run_times": ["r²SCAN and HSE06 on the channel's crystal in our DFT code (8 atoms): 120 s on 16 vCPUs (Intel Xeon).", "melt, quench and vibrations of the glass with PET-MAD, 6 runs (140 atoms): 3,152 to 3,461 s each on 4 vCPUs (AMD EPYC).", "r²SCAN relaxation of the glass in our DFT code, 6 runs (140 atoms): 93 to 361 s each on 16 vCPUs (AMD EPYC).", "levels of the glass in our DFT code, once with HSE06 and twice with dielectric-dependent PBE0, 6 runs (140 atoms): 344 to 725 s each on 16 vCPUs (AMD EPYC, Intel Xeon).", "melt and quench of the insulator on the channel with PET-MAD, 10 runs (261 atoms): 806 to 1,493 s each on 16 vCPUs (AMD EPYC, Intel Xeon).", "r²SCAN relaxation of the stack in our DFT code, 10 runs (261 atoms): 127 to 696 s each on 16 vCPUs (AMD EPYC, Intel Xeon)."]}